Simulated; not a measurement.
{"formula": "Ba4Ir3O10", "space_group": "P2_1/c", "property": "orbital make-up of the electronic states", "method": {"name": "r²SCAN, with Löwdin's projections of the states", "program": "our DFT code", "known_error": "In our tests on 61 crystals, our DFT code and VASP agreed within 0.05 eV on a centre and 1 point on a share nine times in ten, but another choice of orbitals often changes a share by 10 to 60% of itself, and typically moves a centre by 0.1 eV, or by 0.3 for an early metal's d and 0.7 for a metal's p."}, "notes": ["Our DFT code projects the states on free atoms' orbitals, made orthogonal by Löwdin's method, and our own script averages over energy, so counts and shares are approximate.", "A shell's centre is the mean energy of the middle 80% of its filled states, over all its element's atoms, and its marks are the means around their 10% and 90% points. Its count includes its share of the bonds, so a formally empty shell has one too.", "What a shell has below the lowest energy that is counted, as in the 2s bands of N, O and F, is left out, so its count can be short.", "Energies are from the Fermi level, and states are counted down to −12 eV, or −17 for Ba 5p. A shell may have gaps between its marks, so its centre is a mean and needn't be a level. Weight in a distant band can pull a mark far out, and the centre too.", "Densities of states are of both spins, and are converged to about 5%, except beside narrow peaks and in dips. Those at the Fermi level are averaged over about 0.1 eV, so beside a steep edge they take in its tail.", "The rest of the states lies in shells that aren't named, such as most elements' outer s, or in no orbital, as between the atoms. Most metals' empty p shells aren't projected on, so their neighbours' counts and shares take in part of that weight.", "The empty d shell of Ba is projected on for the shares, and not for the counts.", "The d shell of Ba is wide enough to take in part of the neighbours' states, so its weight at the Fermi level can be too high.", "These states are calculated without spin–orbit coupling, which would split Ba 5p and Ir 5d.", "The remaining notes are on the crystal's structure and ground state.", "Without a U, r²SCAN can turn an insulating oxide or halide with moments into a metal.", "r²SCAN can give a metal moments that are too large, or that the real one lacks, and can choose the wrong order."], "caution": "The crystal's structure or ground state is in some doubt; see the notes after the results.", "values": {"filled_shells": {"Ba 5p": {"electrons_per_atom": 5.9, "centre_eV": -12.19, "lower_mark_eV": -12.5, "upper_mark_eV": -10.9}, "Ir 5d": {"electrons_per_atom": 6.7, "centre_eV": -3.87, "lower_mark_eV": -7.1, "upper_mark_eV": -0.4}, "O 2p": {"electrons_per_atom": 5.0, "centre_eV": -3.89, "lower_mark_eV": -6.6, "upper_mark_eV": -1.3}}, "states_at_the_fermi_level_per_eV_per_atom": 0.24, "mean_states_per_eV_per_atom_in_ranges_from_the_fermi_level": {"−1.5 to 0 eV": 0.51, "−0.3 to 0 eV": 0.59, "0 to 0.3 eV": 0.19, "0 to 1.5 eV": 0.12}, "shares_at_the_fermi_level_percent": {"Ir 5d": 53, "O 2p": 41, "Ba 5d": 4, "the rest": 3}, "states_at_the_fermi_level_per_eV_per_atom_of_its_element": {"Ba 5d": 0.037, "Ir 5d": 0.72, "O 2p": 0.17}}, "structure": {"cell": {"a": 7.274, "b": 13.117, "c": 5.786, "beta": 112.56}, "sites": [["Ba", "4e", 0.0833, 0.1374, 0.5354], ["Ba", "4e", 0.4843, 0.1103, 0.2381], ["Ir", "2a", 0, 0, 0], ["Ir", "4e", 0.2412, 0.6499, 0.6332], ["O", "4e", 0.0741, 0.151, 0.0224], ["O", "4e", 0.2224, 0.5256, 0.8393], ["O", "4e", 0.2114, 0.5416, 0.3662], ["O", "4e", 0.2367, 0.7273, 0.9318], ["O", "4e", 0.4695, 0.1491, 0.7296]], "relaxed_in": "r²SCAN", "starting_structure": "a measured one from the Crystallography Open Database"}, "ground_state": {"method": "r²SCAN", "program": "our DFT code", "energy_above_hull_meV_per_atom": 0, "magnetic_order": "ferromagnetic", "kind_of_order_is_decided_in_this_method": false}, "notes_on_the_results": {"notes": ["Within 1.5 eV of the Fermi level the density of states, per eV and atom and averaged over about 0.1 eV, is highest (0.83) at −0.30 eV. It stays above half of that from −1.18 to −0.08 eV. Within 1.5 eV of the Fermi level it is lowest (0.000) at the upper end of that range.", "The remaining notes are on the crystal's structure and ground state.", "The magnetic order is undecided, since the lowest states are too close to rank with confidence.", "Spin–orbit coupling takes the ground state's density of states at the Fermi level from 0.24 to 0.36 per eV per atom.", "Spin–orbit coupling takes the ground state's largest spin moment from 0.21 to 0.08 μB."]}, "run_times": {"this_property": ["Our DFT code, r²SCAN single point with density of states, 2 runs (34 atoms, 126 k-points, 600-point k-mesh for the density of states, spin-polarised): 30 to 32 min each on 16 vCPUs (AMD EPYC).", "Of these, the runs added for the analysis of the shells used 8.6 vCPU-hours.", "Of these, the runs added for the analysis of the Fermi level used 7.9 vCPU-hours."]}}